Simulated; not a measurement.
{"formula": "GaF3", "space_group": "R-3c", "property": "point defect", "of": {"defect": "O on F's site"}, "method": {"name": "r²SCAN supercell at one k-point, searched from several starting structures in PBEsol, corrected for its size, and set against HSE06's band edges", "program": "VASP 6.6.1, with our DFT code for the band edges and the permittivity, and pydefect 0.10.1 for the correction", "known_error": "Twenty-four acceptors' levels were 0.26 eV from measured ones on average, and mostly too deep; formation energies were 0.5 eV off for Schottky and Frenkel pairs, nearly all in halides, and a like calculation of neutral oxygen vacancies was 0.8 eV off."}, "notes": ["Charges from +1 to −1 were calculated, in a supercell of 64 atoms whose images lie 9.9 Å apart. There, at one mean-value k-point, away from Γ, VASP relaxed eleven defect structures with PBEsol, and then, with r²SCAN, the best at each charge that the defect held. A relaxation stops, often at its first step in the second functional, once it is predicted to gain under 4 meV more in the first or 8 meV in the second, and that gain is counted. One that runs out of steps may have up to 50 meV left. The size correction (after Kumagai and Oba) uses a static permittivity of 5.8 to 6.6 by axis.", "Each charge's spin was chosen at a k-point that splits degenerate levels, and in PBEsol unless another came close there, so a higher one may be the true one. Only the nearest neighbours are listed, so longer bonds may be left out. HSE06 often makes so wide a gap too narrow, by a few tenths of an eV or, in the widest, by over 2 eV, so levels may lie further from one edge or both than is given, and one just inside the true gap may be missed. The edges' error also passes into the formation energies of charged states, and of those with a shallow or localised carrier.", "The remaining notes are on the crystal's structure and ground state.", "The gap of a halide in r²SCAN is typically 25 to 35% too narrow, by our tests."], "structure": {"cell": {"a": 4.936, "c": 13.1}, "sites": [["Ga", "6b", 0, 0, 0], ["F", "18e", 0.3805, 0, 0.25]], "relaxed_in": "r²SCAN", "starting_structure": "a measured one from the Crystallography Open Database"}, "values": {"host_band_gap_eV": 7.75, "stable_charges": [1, 0, -1], "transition_levels": [{"charges": "+1/0", "above_valence_band_eV": 1.98, "below_conduction_band_eV": 5.77}, {"charges": "0/-1", "above_valence_band_eV": 4.74, "below_conduction_band_eV": 3.01}], "formation_energy_with_fermi_level_at_valence_band_top_eV": {"+1": -0.12, "0": 1.86, "-1": 6.6}, "formation_energy_with_fermi_level_in_mid_gap_eV": 1.86, "growth_for_these_energies": {"favours_the_defect": "most", "chemical_potentials_from_elements_at_0_K_eV": {"O": -1.1, "F": -2.68}, "in_equilibrium_with": ["O₂ gas at 1000 K and 1 bar", "solid Ga₂O₃ from the Materials Project"]}, "unpaired_electrons": {"+1": 2, "0": 1, "-1": 0}, "capture_of_a_carrier": {"charge_before": -1, "captures": "hole", "zero_phonon_line_eV": 4.74, "relaxation_energy_eV": 1.7, "mean_phonon_energy_meV": 55, "huang_rhys_factor": 30.9, "classical_barrier_to_nonradiative_capture_eV": 1.37, "emission_peak_if_radiative_eV": 3.05, "emission_width_at_300_K_eV": 0.81}}, "ground_state": {"method": "r²SCAN", "program": "our DFT code", "energy_above_hull_meV_per_atom": 0, "magnetic_order": "none"}, "notes_on_the_results": {"notes": ["Aligned by the mean electrostatic potential, HSE06's valence-band top lies 1.13 eV below r²SCAN's, and its conduction-band bottom 0.41 eV above r²SCAN's, whose gap is 6.21 eV with the supercell's settings. Unless it is said below, a deep level stays put while those edges move, so its depth changes by that edge's shift.", "At a charge of −1, it has 2 Ga at 1.77 Å, where F had 2 Ga at 1.89 Å. At a charge of 0, with one unpaired electron and 91% of the atoms' spin on one O, it has 2 Ga at 1.93 Å, where F had 2 Ga at 1.89 Å. At a charge of +1, with two unpaired electrons and 84% of the atoms' spin on one O, it has 2 Ga at 2.11 Å and 3 F at 2.49 to 2.57 Å, where F had 2 Ga at 1.89 Å and 3 F at 2.67 Å.", "At a charge of −1 the defect can capture a hole from the valence-band top, which frees 4.74 eV. The atoms then move, by 2.5 amu^½ Å in mass-weighted distance, and give 1.70 eV to phonons, so the emission peaks at 3.05 eV. Of that relaxation, 0.62 eV is the correction for the cell's size, mostly for the ions' polarisation beyond it. The motion and its forces are only those within the cell. By the forces that set off that motion, the phonons' mean energy is 55 meV, and so the Huang–Rhys factor is 31. That makes the band 0.72 eV wide at half its height in the cold, and 0.81 eV at 300 K. The two states' parabolas cross 1.4 eV up, which is the classical barrier to capture without light. Any error in HSE06's gap passes into these energies. Stiff modes rule the phonons' mean energy, so the Huang–Rhys factor is a lower bound. The hole is taken from its band's edge, though by this method it first traps itself in this crystal, by 1.77 eV, which would lower the zero-phonon line by as much. In our tests in GaN, this method's emission peaks were 0.15 to 0.9 eV too low.", "F₂ and O₂ are taken as no richer than at 1000 K and 1 bar, and all else is at 0 K. With the Fermi level less than 0.12 eV above the valence-band top, or less than 1.14 eV below the conduction-band bottom, its energy is below zero, so it would form until it had pushed the Fermi level back."]}, "run_times": {"this_property": ["Our DFT code, r²SCAN single point (8 atoms, 100 k-points): 3 s on 4 vCPUs (AMD EPYC 9R45).", "Our DFT code, HSE06 single point with band energies (8 atoms, 4×4×4 k-mesh, bands at 2 k-points): 14 s on 16 vCPUs (Intel Xeon).", "Our DFT code, r²SCAN single point with band energies (8 atoms, 6×6×6 k-mesh, bands at 4 k-points): 5 s on 4 vCPUs (Intel Xeon).", "Our DFT code, r²SCAN DFPT Γ-point phonons, permittivity and Born charges with their ground state (8 atoms, 100 k-points, further k-points of its own for the field's response): 25 s on 4 vCPUs (AMD EPYC).", "pydefect, finite-size charge corrections, 11 runs: 2 to 3 s each on 4 vCPUs, summing to 26 s.", "Its runs, timed or not, include those on the perfect crystal, and any on an element, but not those behind its hull of competing phases."]}}